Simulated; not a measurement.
{"formula": "Hf3Ni7Si4", "space_group": "C2/m", "property": "optical response and colour of a metal", "method": {"name": "r²SCAN", "program": "dft", "known_error": "In our tests on 21 metals, its reflectance near 633 nm missed the measured one by 4 percentage points in the median, but by 19 to 28 in copper, TiN and AuAl₂, and in an earlier test by 38 in VN."}, "notes": ["The spectrum is that of independent particles, without local fields or spin–orbit coupling. The free electrons' damping isn't calculated, but taken as 0.1 eV. The transitions between bands are smeared by 0.1 eV, and their lifetimes, which would smooth peaks and dips, are left out.", "A reflectance is a flat surface's at normal incidence, and the colour is that of its mirror reflection in daylight. They and ε are means over polarisations. The film is free-standing and has that mean ε, and the sunlight is AM1.5G. The sphere is far smaller than the wavelength, and a value for a range is a mean over photon energy.", "The lowest plasmon is taken as the first energy at which ε₁ rises through zero with an ε₂ under 2, or under 5 if that zero is sharp. The strongest peak of energy loss can lie far higher. Over 8 eV ε₁ often grazes zero, so the plasmon can be many eV wide, and another zero could have counted. Its energy hasn't been tested against measurement."], "values": {"unscreened_plasma_energy_of_free_electrons_eV": 2.4, "least_unscreened_plasma_energy_over_polarisations_eV": 2.17, "polarisation_of_plasmon_and_onset": "in the direction in which the crystal conducts best", "lowest_plasmon_eV": 19.16, "interband_onset_eV": null, "reflectance_percent": {"450 nm": 47, "550 nm": 52, "633 nm": 53, "650 nm": 53}, "permittivity_at_633_nm": {"ε1": 2.2, "ε2": 21}, "interband_ε2": {"0.5 eV": 73, "0.75 eV": 49, "1 eV": 30, "1.25 eV": 27, "1.5 eV": 24, "2 eV": 21, "3 eV": 14, "5 eV": 9.5}, "colour_CIELAB": {"L*": 77, "a*": 0, "b*": 5, "C*": 5}, "sunlight_absorbed_by_an_opaque_piece_percent": 45, "daylight_through_a_10_nm_film_percent": 24, "width_of_hyperbolic_range_eV": 0.0, "absorption_of_a_small_sphere_in_water_um2_per_um3": {"400 to 700 nm": 15, "700 to 1350 nm": 5.3}, "mean_interband_ε2_from_800_to_2500_nm": 38}, "structure": {"cell": {"a": 14.012, "b": 3.701, "c": 8.647, "beta": 125.58}, "sites": [["Hf", "2a", 0, 0, 0], ["Hf", "4i", 0.3214, 0, 0.3257], ["Ni", "2c", 0, 0, 0.5], ["Ni", "4i", 0.1652, 0, 0.4278], ["Ni", "4i", 0.311, 0, 0.9757], ["Ni", "4i", 0.4902, 0, 0.7044], ["Si", "4i", 0.1102, 0, 0.8281], ["Si", "4i", 0.3409, 0, 0.7379]], "relaxed_in": "r²SCAN", "starting_structure": "a calculated one from the Alexandria database"}, "ground_state": {"method": "r²SCAN", "program": "dft", "energy_above_hull_meV_per_atom": 53, "magnetic_order": "none"}, "notes_on_the_results": {"notes": ["The free electrons' plasma energy is 2.40 eV (2.6 at 25° from a, 2.3 along b and 2.2 at 61° from c). The plasmon is given for light polarised in the direction in which the crystal conducts best. That polarisation's ε₁ first rises through zero at 1.19 eV, but with an ε₂ of 25 that is too damped to count as a plasmon. The lowest zero that is sharp, or has little loss, is the plasmon at 19.16 eV.", "For light polarised in the direction in which the crystal conducts best, the ε₂ of the transitions between bands is already over 1 at 0.3 eV, the lowest energy that is looked at, so no onset is given. A clear window, in which it stays under 1 just above the plasmon, is looked for only where the plasmon lies under 5 eV.", "At 633 nm, by axis, ε is −3.1 + 24i along b, 3.8 + 19i at 24° from c and 6.0 + 20i at 12° from a. Depending on the polarisation, the reflectance runs from 49 to 59%, a contrast of 10 points.", "The absorption of a small sphere of it in water has no strong, clear peak between 0.5 and 5 eV, but rises to 47 μm² per μm³ by 5 eV. The sphere's plasmon needs ε₁ near −3.5 and a small ε₂.", "From 1.82 eV to 2.68 eV, ε₁ is negative for one polarisation and positive for another, and that is the widest of several such stretches. But to count as hyperbolic it has to be larger in size than ε₂ in both, and no such range is 0.05 eV wide. Within that stretch it comes nearest at 2.04 eV, where ε is −3.7 + 21i along b and 5.8 + 21i nearly perpendicular to the bc plane."]}, "run_times": {"this_property": ["r²SCAN single point with independent-particle optics (14 atoms, 324 k-points, 162-point k-mesh for the optics, 219 bands, k·p interpolation between the k-points): 65 s on 16 vCPUs (AMD EPYC)."]}}